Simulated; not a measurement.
{"series": "NH3* + O* → NH2* + OH* on Rh(111)", "what_changes": "the layer that covers the face", "about": "These values are gathered from the members' own records, and the series may have further members that aren't given here. A pair of members is compared in the methods that have both. The methods disagree on it if two put it in opposite orders, each by more than any stated margin, and it's otherwise too close to tell if one is within that margin. Signs are counted likewise. A percentage is null where the mean size is within the margin. Agreement between methods doesn't show that they're right.", "quantities": [{"quantity": "the top above the reactants, in eV", "methods_and_checks": ["Plane-wave PAW DFT. rev-vdW-DF2 made the structures and vibrations, from starts that learned potentials proposed, and r²SCAN+rVV10, optB88-vdW and RPBE are single points on those structures. optB88-vdW is close kin to rev-vdW-DF2, so their agreement shows little. RPBE has no dispersion, so it binds large fragments too weakly, to the slab and to each other. A star marks what is adsorbed. Energies are electronic, with no zero-point energy unless they say so. PET-MAD ran with D3 dispersion. A covered cell keeps its whole layer, and no barrier to getting through that is counted. Against 15 barriers of small molecules on Ru, Rh, Ir and NiAl, derived from measurements (three are those of functionals that match molecular beams, one of them RPBE), the mean absolute error was 0.41 eV (46% of the mean size) in rev-vdW-DF2, 0.50 (55%) in r²SCAN+rVV10, 0.35 (39%) in optB88-vdW and 0.16 (18%) in RPBE. On average rev-vdW-DF2 put the 7 from the gas 0.56 eV (77%) too low, the 5 splittings on the surface 0.29 eV (31%) too low and the 3 recombinations 0.28 eV (22%) too high. In rev-vdW-DF2, 29 differences between them of over 0.2 eV (0.87 on average) were 58% off, and 86% had the right sign. So rev-vdW-DF2 missed our pass mark (0.2 eV and 25%, with differences under 50% off and 85% right in sign). RPBE met it. Trends between faces are barely tested. No measured case had a halogen, a precursor or a large ligand, or was on Mo or a silicide. That check is of clean faces. Among spectators only two values were checked, water's binding among O on Ru and CO's barrier to burning among O on Rh (with 0.44 of a layer, against the measured 0.5), and the mean absolute error was 0.18 eV (20% of the mean size) in rev-vdW-DF2, 0.33 (37%) in r²SCAN+rVV10, 0.18 (21%) in optB88-vdW and 0.27 (30%) in RPBE. These are too few for a pass."], "members": [{"member": "none", "rev-vdW-DF2": 1.04, "r²SCAN+rVV10": 1.04, "optB88-vdW": 1.03, "RPBE": 1.06}, {"member": "O*, 10 in the cell, or 9.9 a nm²", "note": "Its own record lists doubts. ", "rev-vdW-DF2": 1.53, "r²SCAN+rVV10": 1.57, "optB88-vdW": 1.5, "RPBE": 1.49}, {"member": "O*, 12 in the cell, or 11.9 a nm²", "rev-vdW-DF2": 1.62, "r²SCAN+rVV10": 1.65, "optB88-vdW": 1.68, "RPBE": 1.89}], "agreement": {"margin": 0.05, "all methods but RPBE": {"on_each_member's_sign": {"agree": 3, "disagree": 0}, "on_each_pair's_order": {"agree": 3, "disagree": 0}}, "all methods": {"on_each_member's_sign": {"agree": 3, "disagree": 0}, "on_each_pair's_order": {"agree": 3, "disagree": 0}}, "r²SCAN+rVV10 against rev-vdW-DF2": {"on_each_member's_sign": {"agree": 3, "disagree": 0}, "on_each_pair's_order": {"agree": 3, "disagree": 0}, "mean_difference": 0.0233, "mean_absolute_difference_as_percent_of_the_mean_size": 1.7, "mean_absolute_difference_in_changes_between_members_as_percent_of_their_mean_size": 6.9}, "optB88-vdW against rev-vdW-DF2": {"on_each_member's_sign": {"agree": 3, "disagree": 0}, "on_each_pair's_order": {"agree": 3, "disagree": 0}, "mean_difference": 0.00667, "mean_absolute_difference_as_percent_of_the_mean_size": 2.4, "mean_absolute_difference_in_changes_between_members_as_percent_of_their_mean_size": 15.5}, "RPBE against rev-vdW-DF2": {"on_each_member's_sign": {"agree": 3, "disagree": 0}, "on_each_pair's_order": {"agree": 3, "disagree": 0}, "mean_difference": 0.0833, "mean_absolute_difference_as_percent_of_the_mean_size": 7.9, "mean_absolute_difference_in_changes_between_members_as_percent_of_their_mean_size": 53.4}}}]}